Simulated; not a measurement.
{"formula": "(H3O)Nd(SO4)2", "space_group": "P2_1/c", "property": "lattice thermal conductivity", "of": {"temperature_K": 300}, "method": {"name": "the phonons' Boltzmann equation with three-phonon, four-phonon and isotope scattering, and wave-like tunnelling between branches, on forces from r²SCAN+rVV10", "program": "Our DFT code, phono3py 4.13 and FourPhonon 1.3, with our own scripts for the force constants", "known_error": "In our tests near 300 K, some in PBEsol, crystals that were too anharmonic for this method or had imaginary modes came out at 0.3 to 4 times the measured value."}, "notes": ["Wavevectors q are in the reciprocal axes of the conventional cell.", "Our tests of these vibrations against measurement had no crystal with a partly filled 4f shell in the core.", "The remaining notes are on the crystal's structure and ground state.", "The crystal lies 7 meV per atom above another structure of this formula, one from Alexandria in space group P2_1/c too but with its atoms arranged differently.", "A real form can lie above another if it is made at high pressure or temperature. DFT can also misrank two forms, as r²SCAN puts rutile above anatase, and hcp Co above bcc.", "Nd is calculated as trivalent, with its 4f electrons held in the core, so their moment and levels are left out. Its PAW file is pslibrary's, regenerated with an added f projector that was set by agreement with VASP.", "The gap in r²SCAN+rVV10 is usually too narrow, but the 4f levels that are left out, above all Pr's and Tb's, can really lie inside a wide gap, and make the real one narrower still."], "caution": "Some of these results are doubtful; see the notes after them.", "values": {"conductivity_W_per_m_K": null}, "structure": {"cell": {"a": 8.597, "b": 6.967, "c": 10.619, "beta": 90.96}, "sites": [["Nd", "4e", 0.0586, 0.1688, 0.3456], ["H", "4e", 0.3525, 0.5304, 0.6601], ["H", "4e", 0.4105, 0.7443, 0.1297], ["H", "4e", 0.4667, 0.071, 0.8672], ["S", "4e", 0.1917, 0.6646, 0.3913], ["S", "4e", 0.2774, 0.3502, 0.0825], ["O", "4e", 0.1005, 0.5093, 0.323], ["O", "4e", 0.1326, 0.6781, 0.5199], ["O", "4e", 0.115, 0.0704, 0.5627], ["O", "4e", 0.1512, 0.6619, 0.8129], ["O", "4e", 0.2645, 0.1949, 0.1791], ["O", "4e", 0.3112, 0.2653, 0.9582], ["O", "4e", 0.3568, 0.6291, 0.392], ["O", "4e", 0.3836, 0, 0.6211], ["O", "4e", 0.4362, 0.628, 0.6662]], "relaxed_in": "r²SCAN+rVV10", "starting_structure": "a measured one from the Crystallography Open Database"}, "ground_state": {"method": "r²SCAN+rVV10", "program": "our DFT code", "energy_above_hull_meV_per_atom": 7, "magnetic_order_without_4f_moments": "none"}, "notes_on_the_results": {"notes": ["The conductivity isn't settled, since the calculation gives its phonons a mean width of 51.2% of their frequencies, counting none as over 100%, which is too wide for the method, whose limit is 8%. That width may be the method's error, since the crystal has stiff bonds, with phonons up to 3310 cm⁻¹, and where such bonds swing, as in a molecular ion, this method can overstate four-phonon scattering. Without four-phonon scattering, whose calculated rates are unsure once they are so high, the mean width would be 7.2%. The fitted force constants give no imaginary phonon.", "Much of the heat would pass by tunnelling between modes, which this method overestimates in a crystal of weakly bound layers, chains or molecules. The solution itself came to 1.11 W/(m K), as a mean over directions. That and the figures below may be far off, and count as no values. In our tests, crystals that were too anharmonic mostly came out at 0.4 to 0.9 times their measured conductivities, but CuI at 4 times. The force constants were fitted to the forces in 70 randomly displaced supercells, with Born charges found by perturbation theory in our DFT code with r²SCAN.", "By direction, the solution came to 1.15 W/(m K) along a, 1.34 along b and 0.85 along c. The lowest isn't settled, since much of it is tunnelling between modes, which this method overestimates across weakly bound layers or chains.", "The heat capacity is 2.27 MJ/(m³ K). In displacements as large as classical thermal motion's, the cubic forces are 14% of the harmonic ones. The strongest bonds set that figure, which says little of a loosely held atom. Over all the modes, most of which carry little heat, the phonons' widths are on average 51.2% of their frequencies, and would be 7.2% without four-phonon scattering. Four-phonon collisions make 72% of the scattering of those that carry the heat.", "Half of the heat is carried by phonons below 47 cm⁻¹, and nine tenths below 442, in a spectrum that reaches 3310 and whose widest gap runs from 1651 to 3206. Half is carried by free paths of over 1.1 nm, in modes that hold 0.32% of the heat capacity. Half is carried by phonons that are faster than 2.6 km/s, and half by those that live longer than 0.46 ps. These medians follow whichever modes still carry the heat, so more scattering can raise them.", "By frequency, in steps of 200 cm⁻¹ from zero, the shares of the heat are 86, 3, 2, 1, 1 and 6%, with 1% above 1200. By branch, counted from the lowest at each wavevector, the first 6 carry 21, 21, 23, 4, 3 and 1%, and the other 174 together 27%.", "These are the 8 modes with the largest shares of the heat on this mesh of 75 wavevectors, each with its number of equivalent wavevectors, its frequency, speed and lifetime, and their joint share: branch 1 at q = (0, 0, 1/3), ×2, 28 cm⁻¹, 2.6 km/s, 4.4 ps, 15.7%; branch 3 at q = (1/5, 0, 0), ×2, 31 cm⁻¹, 3.9 km/s, 2.4 ps, 12.2%; branch 2 at q = (0, 0, 1/3), ×2, 28 cm⁻¹, 2.9 km/s, 1.6 ps, 7.3%; branch 3 at q = (0, 0, 1/3), ×2, 48 cm⁻¹, 3.7 km/s, 0.59 ps, 4.1%; branch 2 at q = (0, 1/5, 1/3), ×4, 45 cm⁻¹, 2.8 km/s, 0.39 ps, 2.5%; branch 1 at q = (1/5, 0, −1/3), ×2, 30 cm⁻¹, 2.6 km/s, 0.89 ps, 2.3%; branch 2 at q = (1/5, 0, 0), ×2, 19 cm⁻¹, 2.8 km/s, 0.67 ps, 1.7%; branch 2 at q = (0, 1/5, 0), ×2, 26 cm⁻¹, 2.7 km/s, 0.54 ps, 1.7%. The modes nearest Γ also stand for the longer waves that the mesh misses, so their shares, and those of the lowest frequencies, depend on the mesh. The four-phonon rates are sampled at random, so the lifetime and share of a mode that is scattered mostly that way can be far off.", "It would be 33% higher without four-phonon scattering, the same with one isotope of each element, and the same by relaxation times. Tunnelling between modes gives 93% of it, or 1.0 W/(m K), which is left out of the shares of the heat above. In grains of 100 nm, whose walls scatter every phonon, it is 1.11 W/(m K), or 100% as much. That includes 1.0 W/(m K) of tunnelling, which was calculated again with the walls' scattering added to the modes' widths. Of the heat in those grains, tunnelling aside, half is carried below 48 cm⁻¹ and nine tenths below 491, and the lowest three branches carry 63%. Tunnelling isn't calculated again for the mean values without four-phonon scattering and with one isotope of each element, but is held at 1.0 W/(m K).", "By the fitted force constants, the lowest optical mode at Γ is 69 cm⁻¹, with 57% of its kinetic energy on Nd and 34% on O; and the lowest mode of the waves that double the cell, at q = (1/2, 0, 0), is 27 cm⁻¹, moving the atoms mostly along b, with 49% of its kinetic energy on Nd, 35% on O and 15% on S. Under 40 cm⁻¹ the fit can be off by tens of cm⁻¹, and can hide a weak instability. A mode can be low because its atoms are heavy, so these shares needn't show which atom is held most loosely.", "At 300 K its phonons are strongly damped. Heat then also shifts their frequencies, which is left out, and can change the value by a third or more. The widths and the four-phonon share may be too high, and the conductivity too low, since the crystal has stiff bonds, with phonons up to 3310 cm⁻¹, and where such bonds swing, as in a molecular ion, this method can overstate four-phonon scattering. The 4f levels of Nd, which scatter phonons and hold heat in a real crystal, are left out. Hydrogen's zero-point motion is large, and its effect on the force constants is left out. In our test, r²SCAN gave LiH 1.5 times its measured conductivity, and NaH 3 times a pressed pellet's.", "A separate calculation of its harmonic spectrum, by frozen waves, found no imaginary mode at its own wavevectors.", "The remaining notes are on the crystal's structure and ground state.", "Its volume ends 7% smaller than in the measured structure from which it began. The calculation leaves out thermal and zero-point expansion.", "Started from a learned potential's guess instead, DFT relaxes the crystal into another form, with space group P2_1/c and 10.50 Å³ per atom, which is 12 meV per atom lower, and which the energy above the hull doesn't count."]}, "run_times": {"this_property": ["Drawing of randomly displaced supercells: 13 s on 4 vCPUs (AMD EPYC).", "Our DFT code, r²SCAN+rVV10 single point, 74 runs: from 12 s (180 atoms, 2 k-points) to 2.3 min (300 atoms, 4 k-points) on 16 vCPUs, summing to 59 min.", "Our DFT code, r²SCAN DFPT permittivity and Born charges with their ground state (60 atoms, 18 k-points): 7.5 min on 16 vCPUs (Intel Xeon).", "phono3py and FourPhonon, phonon Boltzmann transport with three-phonon scattering and randomly sampled four-phonon processes, after a fit of force constants to given forces (60 atoms, 75 three-phonon q-points): 24 min on 32 vCPUs (Intel Xeon).", "Together these used 31 vCPU-hours."]}}